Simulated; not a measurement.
{"formula": "Sr3InP3", "space_group": "Pnma", "property": "band gap", "method": {"name": "HSE06, without phonons or spin–orbit coupling, but for the values that name the coupling", "program": "dft", "known_error": "In our tests on 150 semiconductors to which it gave 1 to 4 eV, HSE06 missed the measured gap by 0.3 eV on average, and was up to about 1 eV too narrow in ionic ones."}, "caution": "The crystal's structure or ground state is in some doubt; see the notes after the results.", "structure": {"cell": {"a": 12.818, "b": 4.324, "c": 13.825}, "sites": [["Sr", "4c", 0.0737, 0.25, 0.1045], ["Sr", "4c", 0.2742, 0.25, 0.2935], ["Sr", "4c", 0.3562, 0.25, 0.003], ["In", "4c", 0.0526, 0.25, 0.7018], ["P", "4c", 0.0467, 0.25, 0.3564], ["P", "4c", 0.0952, 0.25, 0.885], ["P", "4c", 0.2416, 0.25, 0.6281]], "relaxed_in": "r²SCAN+rVV10", "starting_structure": "a measured one from the Crystallography Open Database"}, "values": {"band_gap_eV": 1.43, "gap_type": "direct", "valence_top_at": "Γ", "conduction_bottom_at": "Γ", "least_direct_gap_eV": 1.43, "band_gap_with_spin_orbit_eV": 1.43}, "ground_state": {"method": "r²SCAN+rVV10", "program": "dft", "energy_above_hull_meV_per_atom": 0, "band_gap_eV": 1.06, "magnetic_order": "none"}, "notes_on_the_results": {"notes": ["Spin–orbit coupling doesn't change the gap in r²SCAN on this structure, and so is taken not to change HSE06's.", "The remaining notes are on the crystal's structure and ground state.", "Learned potentials relaxed some other structures of this formula and put them higher, and DFT didn't calculate them, so one may still be lower."]}, "run_times": {"this_property": ["HSE06 single point (28 atoms, 12 k-points): 26 s on 32 vCPUs (AMD EPYC).", "r²SCAN single point (28 atoms, 12 k-points): 21 s on 4 vCPUs (AMD EPYC).", "r²SCAN single point (28 atoms, 48 k-points): 14 s on 16 vCPUs (AMD EPYC).", "r²SCAN single point with band energies (28 atoms, 12 k-points, bands at 45 k-points): 20 s on 16 vCPUs (AMD EPYC).", "r²SCAN single point with band energies (28 atoms, 12 k-points, bands at 4 k-points): 26 s on 4 vCPUs (AMD EPYC).", "r²SCAN+SOC single point with band energies (28 atoms, 12 k-points, with a search for the band edges over many further k-points): 48 s on 16 vCPUs (AMD EPYC).", "Together these used 39 vCPU-minutes.", "Of these, the runs added for a study of the band edges with spin–orbit coupling (methods run: r²SCAN, r²SCAN+SOC) used 25 vCPU-minutes.", "A calculation may also rest on runs that weren't added for it."]}}